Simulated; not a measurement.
{"formula": "Rb3AuTe2", "space_group": "R-3c", "property": "electric field gradients and quadrupole couplings", "method": {"name": "r²SCAN+rVV10", "program": "dft", "known_error": "These runs use's own PAW data, which differ from the ground state's."}, "notes": ["The gradients are for atoms at rest. Vzz is the tensor's principal value of largest size. A coupling is the size of eQVzz/h, for the isotope's tabulated quadrupole moment Q (Stone, IAEA, INDC(NDS)-0833, 2021).", "Spin–orbit coupling is left out, which can move the gradients at and beside Au and Te. In our tests it moved some heavy elements' by next to nothing, and Bi's in Bi₂Se₃ by over half.", "The remaining notes are on the crystal's structure and ground state.", "The gap in r²SCAN+rVV10 is typically 20 to 30% too narrow, by our tests.", "With spin–orbit coupling a gap in r²SCAN+rVV10 is usually too narrow, so it needn't be nearer the real one than the gap without."], "values": {"sites": {"Rb": {"Vzz_1e21_V_per_m2": 3.22, "asymmetry": 0.23, "isotope": "87Rb", "quadrupole_coupling_size_MHz": 10.4, "highest_NQR_line_MHz": 5.25}, "Au": {"Vzz_1e21_V_per_m2": -50.7, "asymmetry": 0.0, "Vzz_axis": "along c (towards a neighbouring Te)", "isotope": "197Au", "quadrupole_coupling_size_MHz": 671, "highest_NQR_line_MHz": 335}, "Te": {"Vzz_1e21_V_per_m2": 32.4, "asymmetry": 0.0}}}, "structure": {"cell": {"a": 9.839, "c": 19.307}, "sites": [["Rb", "18e", 0.2979, 0, 0.25], ["Au", "6b", 0, 0, 0], ["Te", "12c", 0, 0, 0.1346]], "relaxed_in": "r²SCAN+rVV10", "starting_structure": "a calculated one from the Alexandria database"}, "ground_state": {"method": "r²SCAN+rVV10", "program": "dft", "energy_above_hull_meV_per_atom": 0, "magnetic_order": "none"}, "notes_on_the_results": {"notes": ["By Löwdin's projections in the DFT code, Au's d orbitals hold 9.79 electrons, and dxy + dx²−y² − (dxz + dyz)/2 − dz² is +0.18, with z along the axis of Vzz. These counts move charge from anions to cations, so they compare only between sites with like neighbours, and to about 0.03 electron. A positive imbalance makes Vzz more positive, but uneven p orbitals, which aren't counted, often outweigh it.", "The gradient at Au is less sure than the known error says. Those of linear gold(I) were 11 to 38% too small, and those of square-planar gold(III) up to 1.9 mm/s off, most of all where the measured one is near zero."]}, "run_times": {"this_property": ["r²SCAN+rVV10 single point with electric field gradients (12 atoms, 80 k-points): 17 s on 4 vCPUs (Intel Xeon).", "r²SCAN+rVV10 single point (12 atoms, 80 k-points): 68 s on 4 vCPUs (Intel Xeon).", "Together these used 5.7 vCPU-minutes."]}}